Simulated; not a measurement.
{"formula": "Si", "space_group": "Fd-3m", "property": "relaxed structure and ground state", "method": {"name": "optB88-vdW", "program": "VASP 6.6.1", "in_general": "The crystal is relaxed with density functional theory in VASP, a plane-wave PAW code, using optB88-vdW, a nonlocal van der Waals functional, with spin. DFT starts from a learned potential's guess (PET-MAD or PET-OMat) where that lies near the starting structure, and from the starting structure too where the guess goes far. A few collinear magnetic orders are tried wherever a moment survives, and the relaxation keeps the starting symmetry unless such an order lowers it. All this is at 0 K, for perfectly ordered crystals, without zero-point energy, spin–orbit coupling or a Hubbard U. VASP gives the energies, forces and stresses, and our own optimiser moves the atoms and the cell, with the stress corrected for the finite cutoff."}, "structure": {"origin_choice": 2, "cell": {"a": 5.47}, "sites": [["Si", "8a", 0.125, 0.125, 0.125]], "relaxed_in": "optB88-vdW", "starting_structure": "a measured one from the Crystallography Open Database", "before_relaxation": {"space_group": "Fd-3m", "origin_choice": 2, "cell": {"a": 5.431}, "sites": [["Si", "8a", 0.125, 0.125, 0.125]]}}, "values": {"volume_Å3_per_atom": 20.46, "density_g_per_cm3": 2.28, "formation_energy_eV_per_atom": 0.0, "band_gap_eV": 0.71, "least_direct_gap_eV": 2.64, "magnetic_order": "none"}, "measured": ["Measured at an unlisted temperature: a = 5.431 Å (Nyman et al., Journal of the American Chemical Society, 2009; COD 4104917). The relaxed volume is 2.2% larger."], "notes_on_the_results": {"notes": ["Relaxed Si: space group Fd-3m, 2 atoms in the primitive cell, 20.46 Å³ per atom, 2.28 g/cm³", "Neighbours: Si has 4 Si at 2.37 Å [tetrahedron].", "Formation energy: 0.000 eV per atom, from Si (space group Fd-3m).", "Magnetism: no moments survive from a start with parallel spins.", "Band gap (optB88-vdW): 0.71 eV, indirect, from Γ to a point near k = (0.86, 0, 0). The least direct gap is 2.64 eV, at Γ. Here k is in the reciprocal axes of the conventional cell."]}, "run_times": {"this_calculation": ["VASP, optB88-vdW single point, 2 runs (2 atoms): 6 s (5×5×5 k-mesh, spin-polarised, light settings) and 9 s (8×8×8 k-mesh) on 16 vCPUs (AMD EPYC).", "The learned potential PET-OMat, finite-difference Hessian to precondition DFT's relaxation (2 atoms): 9 s on 4 vCPUs (AMD EPYC).", "VASP, optB88-vdW relaxation (2 atoms, 6×6×6 k-mesh, 3 steps): 13 s on 16 vCPUs (AMD EPYC).", "VASP, optB88-vdW single point with band energies (2 atoms, 8×8×8 k-mesh, bands at 139 k-points): 20 s on 16 vCPUs (AMD EPYC).", "Together these used 13 vCPU-minutes."]}}